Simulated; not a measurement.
{"formula": "HfCoGa5", "space_group": "P4/mmm", "property": "optical response and colour of a metal", "method": {"name": "r²SCAN", "program": "dft", "known_error": "In our tests on 21 metals, its reflectance near 633 nm missed the measured one by 4 percentage points in the median, but by 19 to 28 in copper, TiN and AuAl₂, and in an earlier test by 38 in VN."}, "notes": ["The spectrum is that of independent particles, without local fields or spin–orbit coupling. The free electrons' damping isn't calculated, but taken as 0.1 eV. The transitions between bands are smeared by 0.1 eV, and their lifetimes, which would smooth peaks and dips, are left out.", "A reflectance is a flat surface's at normal incidence, and the colour is that of its mirror reflection in daylight. They and ε are means over polarisations. The film is free-standing and has that mean ε, and the sunlight is AM1.5G. The sphere is far smaller than the wavelength, and a value for a range is a mean over photon energy. The dip is the lowest clear local minimum from 390 to 750 nm, and its place is only rough.", "The lowest plasmon is taken as the first energy at which ε₁ rises through zero with an ε₂ under 2, or under 5 if that zero is sharp. The strongest peak of energy loss can lie far higher. Over 8 eV ε₁ often grazes zero, so the plasmon can be many eV wide, and another zero could have counted. Its energy hasn't been tested against measurement."], "values": {"unscreened_plasma_energy_of_free_electrons_eV": 5.3, "least_unscreened_plasma_energy_over_polarisations_eV": 3.29, "polarisation_of_plasmon_and_onset": "across c", "lowest_plasmon_eV": 15.47, "interband_onset_eV": null, "reflectance_percent": {"450 nm": 50, "550 nm": 47, "633 nm": 53, "650 nm": 54}, "permittivity_at_633_nm": {"ε1": 1.8, "ε2": 21}, "dip_in_reflectance": {"wavelength_nm": 560, "reflectance_percent": 46}, "interband_ε2": {"0.5 eV": 35, "0.75 eV": 28, "1 eV": 20, "1.25 eV": 22, "1.5 eV": 24, "2 eV": 19, "3 eV": 25, "5 eV": 12}, "colour_CIELAB": {"L*": 75, "a*": 4, "b*": -3, "C*": 5}, "sunlight_absorbed_by_an_opaque_piece_percent": 42, "daylight_through_a_10_nm_film_percent": 24, "width_of_hyperbolic_range_eV": 0.0, "absorption_of_a_small_sphere_in_water_um2_per_um3": {"400 to 700 nm": 11, "700 to 1350 nm": 5.6}, "mean_interband_ε2_from_800_to_2500_nm": 25}, "structure": {"cell": {"a": 4.097, "c": 6.529}, "sites": [["Hf", "1a", 0, 0, 0], ["Co", "1b", 0, 0, 0.5], ["Ga", "1c", 0.5, 0.5, 0], ["Ga", "4i", 0, 0.5, 0.3035]], "relaxed_in": "r²SCAN", "starting_structure": "a calculated one from the Materials Project"}, "ground_state": {"method": "r²SCAN", "program": "dft", "energy_above_hull_meV_per_atom": 0, "magnetic_order": "none"}, "notes_on_the_results": {"notes": ["The free electrons' plasma energy is 5.30 eV (6.1 across c and 3.3 along c). The plasmon is given for light polarised across c, where the crystal conducts best. That polarisation's ε₁ first rises through zero at 2.00 eV, but with an ε₂ of 14 that is too damped to count as a plasmon. The lowest zero that is sharp, or has little loss, is the plasmon at 15.47 eV.", "Up to 8 eV, the mean ε₂ of the transitions between bands has a local peak of 25 at 3.0 eV. For light polarised across c, the ε₂ of the transitions between bands is already over 1 at 0.3 eV, the lowest energy that is looked at, so no onset is given. A clear window, in which it stays under 1 just above the plasmon, is looked for only where the plasmon lies under 5 eV.", "At 633 nm, by axis, ε is −0.66 + 15i across c and 6.7 + 32i along c. Depending on the polarisation, it reflects 50% across c and 59% along c, a contrast of 9 points.", "The absorption of a small sphere of it in water has no strong, clear peak between 0.5 and 5 eV, but rises to 46 μm² per μm³ by 5 eV. The sphere's plasmon needs ε₁ near −3.5 and a small ε₂.", "From 0.45 eV to 2.00 eV, ε₁ is negative for one polarisation and positive for another, and that is the widest of several such stretches. But to count as hyperbolic it has to be larger in size than ε₂ in both, and no such range is 0.05 eV wide. Within that stretch it comes nearest at 1.10 eV, where ε is −12 + 20i across c and 17 + 29i along c."]}, "run_times": {"this_property": ["r²SCAN single point with independent-particle optics (7 atoms, 576 k-points, 44 empty bands, k·p interpolation between the k-points): 9.1 min on 4 vCPUs (AMD EPYC)."]}}